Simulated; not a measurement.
{"formula": "KC4O3SF9", "space_group": "P-1", "property": "refractive index and optical absorption", "method": {"name": "r²SCAN+rVV10 by independent particles, moved to HSE06's gap, without excitons, local fields, phonons or spin–orbit coupling", "program": "dft", "known_error": "In our tests on 54 crystals with direct gaps over 1.2 eV, it missed the refractive index measured below the gap by 3% on average, while Abbe numbers were about a quarter too high, and absorption near the edge was often only half the measured."}, "notes": ["Local fields would lower the index and the absorption most for light polarised perpendicular to its layers. In our tests on four layered semiconductors, that index less the one within the layers was 0.2 to 0.6 too high, so a large birefringence may be half the real one, and a small one many times too small or of the wrong sign.", "The onsets share the error of HSE06's gap. In our tests on 19 crystals other than halides to which it gave over 6 eV, HSE06 missed the measured gap, mostly an edge of absorption, by 0.65 eV on average, and was usually too narrow.", "Coordinates of k are in the reciprocal axes of the conventional cell.", "The remaining notes are on the crystal's structure and ground state.", "The gap of a halide in r²SCAN+rVV10 is typically 25 to 35% too narrow, by our tests."], "structure": {"cell": {"a": 4.98, "b": 5.441, "c": 16.671, "alpha": 83.07, "beta": 86.18, "gamma": 87.32}, "sites": [["K", "2i", 0.0261, 0.2513, 0.0834], ["C", "2i", 0.32, 0.798, 0.4253], ["C", "2i", 0.3138, 0.6392, 0.354], ["C", "2i", 0.3846, 0.7843, 0.2694], ["C", "2i", 0.4774, 0.614, 0.2039], ["O", "2i", 0.1906, 0.7551, 0.0789], ["O", "2i", 0.3406, 0.3848, 0.9454], ["O", "2i", 0.4481, 0.9809, 0.8974], ["S", "2i", 0.4702, 0.7685, 0.0979], ["F", "2i", 0.0649, 0.5532, 0.3549], ["F", "2i", 0.1737, 0.0082, 0.4101], ["F", "2i", 0.1621, 0.9184, 0.2457], ["F", "2i", 0.2162, 0.6704, 0.4924], ["F", "2i", 0.2691, 0.4729, 0.7833], ["F", "2i", 0.3151, 0.4181, 0.2119], ["F", "2i", 0.4182, 0.0602, 0.7238], ["F", "2i", 0.4279, 0.1491, 0.563], ["F", "2i", 0.5089, 0.5535, 0.6325]], "relaxed_in": "r²SCAN+rVV10", "starting_structure": "a measured one from the Crystallography Open Database"}, "values": {"refractive_index_at_long_wavelengths": 1.48, "electronic_permittivity": 2.18, "refractive_index_at_589_nm": 1.48, "refractive_index_at_589_nm_by_polarisation": {"perpendicular to the ab plane": 1.47, "along b": 1.48, "at 3° from a": 1.5}, "birefringence_at_long_wavelengths": 0.034, "birefringence_at_589_nm": 0.033, "abbe_number": 89, "onset_of_direct_absorption_at_1_per_μm_eV": 7.79, "onset_above_band_gap_eV": 0.2, "onset_of_direct_absorption_at_10_per_μm_eV": 8.2, "direct_absorption_at_589_nm_per_μm": 0, "efficiency_of_an_ideal_solar_cell_0.5_μm_thick_by_direct_absorption_percent": 0.0}, "ground_state": {"method": "r²SCAN+rVV10", "program": "dft", "energy_above_hull_meV_per_atom": 148, "magnetic_order": "none"}, "notes_on_the_results": {"notes": ["Every transition is moved up by 1.31 eV, which makes the least direct gap 7.59 eV, as in HSE06. That is also its band gap.", "The transition across r²SCAN+rVV10's least direct gap, at the zone-boundary point k = (0.5, 0, 0), is forbidden or nearly so: its Kane energy 2|p|²/m is under 0.01 eV. The first transition at that point whose mean Kane energy is 1 eV or more lies 0.80 eV higher.", "Some polarisation reaches 1 per μm at 7.71 eV, and each has done so by 8.14 eV. But they don't all reach it at once until 8.41 eV.", "Up to 15 eV, the mean ε₂, smoothed, has 6 peaks, of which the lowest in energy and the most prominent are 0.71 at 8.7 eV, 0.86 at 9.3 eV, 2.0 at 11.4 eV and 1.6 at 12.5 eV.", "The remaining notes are on the crystal's structure and ground state.", "Its volume ends 6% smaller than in the measured structure from which it began. The calculation leaves out thermal and zero-point expansion."]}, "run_times": {"this_property": ["HSE06 single point with band energies (36 atoms, 12 k-points, bands at 8 k-points): 47 s on 16 vCPUs (AMD EPYC).", "r²SCAN+rVV10 single point with independent-particle optics, 2 runs (36 atoms, 50 k-points): 37 s (1 k-point for the optics, 70 empty bands) and 8.0 min (106 empty bands) on 16 vCPUs (AMD EPYC).", "Together these used 2.5 vCPU-hours."]}}